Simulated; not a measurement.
{"formula": "RbHg2O2", "space_group": "P-1", "property": "spin–orbit splittings at the band edges", "method": {"name": "r²SCAN with spin–orbit coupling", "program": "dft", "known_error": "In our tests on 11 semiconductors with no atom heavier than tellurium, r²SCAN's split-off energies were typically 5% under the measured ones (in Carrier and Wei, arXiv:cond-mat/0403409), while its gaps are usually too narrow, and its spin splittings have had only one test against measurement (Sakano et al., arXiv:1205.3005)."}, "notes": ["The bands, and so the gap, were made self-consistent with spin–orbit coupling, with no atom moved.", "The crystal has an inversion, which with time reversal keeps every level twofold, so no band's spins are split.", "Coordinates of k are in the reciprocal axes of the conventional cell.", "The remaining notes are on the crystal's structure and ground state.", "The gap in r²SCAN is typically 20 to 30% too narrow, by our tests."], "structure": {"cell": {"a": 5.976, "b": 6.11, "c": 7.064, "alpha": 71.61, "beta": 87.96, "gamma": 68.82}, "sites": [["Rb", "2i", 0.1914, 0.1647, 0.0635], ["Hg", "2i", 0.1478, 0.1947, 0.5464], ["Hg", "2i", 0.4121, 0.6273, 0.6222], ["O", "2i", 0.0379, 0.5365, 0.7041], ["O", "2i", 0.3291, 0.8884, 0.7835]], "relaxed_in": "r²SCAN", "starting_structure": "a calculated one from the Alexandria database"}, "values": {"r²SCAN_gap_without_the_coupling_eV": 1.82, "r²SCAN_gap_with_the_coupling_eV": 1.8, "valence_top_at": "near k = (0.46, 0.12, −0.38)", "conduction_bottom_at": "near k = (−0.02, 0.06, 0.45)", "valence_spin_splitting_meV": 0, "valence_spin_splitting_coefficient_α_eV_Å": 0, "conduction_spin_splitting_meV": 0, "conduction_spin_splitting_coefficient_α_eV_Å": 0}, "ground_state": {"method": "r²SCAN", "program": "dft", "energy_above_hull_meV_per_atom": 43, "magnetic_order": "none"}, "notes_on_the_results": {"notes": ["Without the coupling, neither edge is a threefold level that lies clear of the other bands, so no split-off energy is given."]}, "run_times": {"this_property": ["r²SCAN+SOC single point with band energies (10 atoms, 48 k-points, with a search for the band edges over many further k-points): 7 s on 16 vCPUs (AMD EPYC)."]}}